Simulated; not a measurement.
{"formula": "Li3Tl2RhO6", "space_group": "C2/m", "property": "spin–orbit splittings at the band edges", "method": {"name": "r²SCAN with spin–orbit coupling", "program": "dft", "known_error": "In our tests on 11 semiconductors with no atom heavier than tellurium, r²SCAN's split-off energies were typically 5% under the measured ones (in Carrier and Wei, arXiv:cond-mat/0403409), while its gaps are usually too narrow, and its spin splittings have had only one test against measurement (Sakano et al., arXiv:1205.3005)."}, "notes": ["The bands, and so the gap, were made self-consistent with spin–orbit coupling, with no atom moved.", "The crystal has an inversion, which with time reversal keeps every level twofold, so no band's spins are split.", "Coordinates of k are in the reciprocal axes of the conventional cell."], "caution": "The crystal's structure or ground state is in some doubt; see the notes after the results.", "values": {"r²SCAN_gap_without_the_coupling_eV": 0.9, "r²SCAN_gap_with_the_coupling_eV": 0.9, "valence_top_at": "zone-boundary point k = (0, 1, 0.5)", "conduction_bottom_at": "Γ", "valence_spin_splitting_meV": 0, "valence_spin_splitting_coefficient_α_eV_Å": 0, "conduction_spin_splitting_meV": 0, "conduction_spin_splitting_coefficient_α_eV_Å": 0}, "structure": {"cell": {"a": 5.537, "b": 10.101, "c": 5.105, "beta": 107.6}, "sites": [["Li", "2a", 0, 0, 0], ["Li", "4g", 0, 0.3769, 0], ["Tl", "4h", 0, 0.1703, 0.5], ["Rh", "2d", 0, 0.5, 0.5], ["O", "4i", 0.2629, 0, 0.7368], ["O", "8j", 0.213, 0.3556, 0.7371]], "relaxed_in": "r²SCAN", "starting_structure": "a calculated one from the Alexandria database"}, "ground_state": {"method": "r²SCAN", "program": "dft", "energy_above_hull_meV_per_atom": 13, "magnetic_order": "none"}, "notes_on_the_results": {"notes": ["Without the coupling, neither edge is a threefold level that lies clear of the other bands, so no split-off energy is given.", "The remaining notes are on the crystal's structure and ground state.", "In our tests on compounds of Rh, Ir, Pd, Pt or Au with oxygen or a halogen, so narrow a gap in r²SCAN was typically 45 to 65% narrower than HSE06's, which may itself be too wide."]}, "run_times": {"this_property": ["r²SCAN+SOC single point with band energies (12 atoms, 120 k-points, with a search for the band edges over many further k-points): 17 s on 16 vCPUs (Intel Xeon)."]}}